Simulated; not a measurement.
{"formula": "Bi4V2O11", "space_group": "P-1", "property": "point defect", "of": {"defect": "Sn on Bi's site", "site": ["Bi", "2i", 0.2617, 0.085, 0.346]}, "method": {"name": "HSE06 supercell at one k-point, with the atoms held where r²SCAN left them after a search in PBEsol, and corrected for its size", "program": "VASP 6.6.1, with our DFT code for the band gap and the permittivities, and pydefect 0.10.1 for the correction"}, "notes": ["Only the nearest neighbours are listed, so longer bonds may be left out.", "In such a compound of Bi and V, HSE06's gap may be too wide as well as too narrow, and the levels' depths err with it."], "caution": "Some of these results are doubtful; see the notes after them.", "structure": {"cell": {"a": 5.675, "b": 5.665, "c": 8.167, "alpha": 72.41, "beta": 86.84, "gamma": 85.68}, "sites": [["Bi", "2i", 0.2508, 0.4685, 0.6642], ["Bi", "2i", 0.2617, 0.085, 0.346], ["V", "2i", 0.2283, 0.7528, 0.0264], ["O", "1a", 0, 0, 0], ["O", "2i", 0.0168, 0.7629, 0.4939], ["O", "2i", 0.1142, 0.4876, 0.1516], ["O", "2i", 0.3386, 0.7291, 0.8324], ["O", "2i", 0.4376, 0.8053, 0.1438], ["O", "2i", 0.4877, 0.2574, 0.4879]], "relaxed_in": "r²SCAN", "starting_structure": "a calculated one from the Alexandria database"}, "values": {"host_band_gap_eV": 3.3, "stable_charges": null, "transition_levels": [{"charges": "+1/0", "above_valence_band_eV": 2.44, "below_conduction_band_eV": 0.86}, {"charges": "0/-1", "above_valence_band_eV": null, "below_conduction_band_eV": null}]}, "ground_state": {"method": "r²SCAN", "program": "our DFT code", "energy_above_hull_meV_per_atom": 11, "magnetic_order": "none"}, "notes_on_the_results": {"notes": ["Charges from +1 to −1 were calculated, in a supercell of 68 atoms whose images lie 10.1 Å apart. There, at one mean-value k-point, away from Γ, VASP relaxed ten defect structures with PBEsol, and then, with r²SCAN, the best at each charge that the defect held. A relaxation stops, often at its first step in the second functional, once it is predicted to gain under 4 meV more in the first or 8 meV in the second, and that gain is counted. One that runs out of steps may have up to 50 meV left. The size correction (after Kumagai and Oba) uses a static permittivity of 26 to 53 by axis. Of two sites it is on the one that is lowest at a charge of −1, by 0.02 eV in PBEsol. Its other charges were started only there, and on another site its levels may differ.", "VASP then ran HSE06 on four of the defect's structures and on the perfect cell, with the atoms held. Those are the states that were stable in r²SCAN or might become so, and the hybrid hasn't tested any other charge. The valence-band top is the perfect cell's highest level, moved by r²SCAN's step from its k-point to the true top, and the gap of 3.3 eV is HSE06's by our DFT code. These values leave out spin–orbit coupling, which narrows the ground state's gap by 0.08 eV.", "The study in r²SCAN has these doubts. At a charge of −1, but for the move of the conduction-band bottom to HSE06's, electrons are bound hardly more deeply than in the perfect crystal, if at all, and may lie on the host. So that charge isn't counted. Whether a charge more negative than +1 is stable isn't known, since that turns on an energy that this method can't give. The hybrid ran only on its structures, so a level beside a charge of −1 isn't settled here either.", "As the Fermi level rises through the gap, the defect's charge seems to go from +1 to 0, then −1. (+1/0) lies 2.44 eV above the valence-band top and 0.86 eV below the conduction-band bottom. (0/−1) isn't settled, and came out 2.63 eV above the valence-band top and 0.67 eV below the conduction-band bottom.", "Counting from the valence-band top, the study from r²SCAN's energies, in the same gap, has (+1/−1) at 2.51 eV. Not all of that study's levels are settled.", "At a charge of −1, it has 6 O at 2.27 to 2.80 Å, where Bi had 6 O at 2.23 to 2.72 Å. At a charge of 0, with one unpaired electron and 82% of the atoms' spin on one V, it has 6 O at 2.05 to 2.22 Å, where Bi had 6 O at 2.23 to 2.72 Å, and one O atom has moved 0.8 Å towards the defect's site. At a charge of +1, it has 6 O at 2.10 to 2.18 Å, where Bi had 6 O at 2.23 to 2.72 Å, and one O atom has moved 0.8 Å towards the defect's site.", "At a charge of 0, HSE06 leaves a force of 1.0 eV/Å, net of any in the perfect cell, on an atom, so that state might gain up to some tenths of an eV by relaxing.", "The remaining notes are on the crystal's structure and ground state.", "Such an estimate is often off by about 10 meV per atom. The estimate rests on a structure that a learned potential relaxed, and DFT didn't.", "Another structure of this formula, one from the Materials Project in space group P2_1/c, lies 5 meV per atom below the crystal.", "Without spin–orbit coupling, a wide gap in r²SCAN of an oxide of Bi is typically within about 10% of the measured edge of absorption."], "on_the_method": {"known_error": "Twenty donors' levels were 0.13 eV from measured ones on average, but the eight deeper than 0.1 eV were 0.3 off and the worst 1.2."}}, "run_times": {"this_property": ["Our DFT code, r²SCAN single point (17 atoms, 48 k-points): 12 s on 4 vCPUs (AMD EPYC).", "Our DFT code, HSE06 single point with band energies (17 atoms, 48 k-points, bands at 2 k-points): 2.3 min on 16 vCPUs (AMD EPYC).", "Our DFT code, r²SCAN single point with band energies (17 atoms, 80 k-points, bands at 4 k-points): 10 s on 16 vCPUs (AMD EPYC).", "Our DFT code, r²SCAN DFPT Γ-point phonons, permittivity and Born charges with their ground state (17 atoms, 72 k-points, further k-points of its own for the field's response): 67 s on 16 vCPUs (AMD EPYC).", "Our DFT code, r²SCAN DFPT Γ-point phonons with their ground state (17 atoms, 280 k-points): 4.5 min on 16 vCPUs (AMD EPYC).", "pydefect, finite-size charge corrections, 19 runs: 2 to 4 s each on 4 vCPUs (AMD EPYC), summing to 51 s.", "Its runs, timed or not, include those on the perfect crystal, and the semilocal search for the defect's structures."]}}